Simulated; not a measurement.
{"material": "amorphous Si₃N₄", "defect": "Ta in place of Si", "method": "These results are calculated by density functional theory, in the hybrid HSE06 unless a key names another functional. The film is modelled by 6 periodic cells, with no surface, which were chosen from 32 for a low energy, a wide gap and few dangling bonds. First learned NEP potentials quenched them from the melt at about 20 K/ps and a chosen density, with springs against gas molecules, and the learned PET-MAD-S 1.6 annealed those. r²SCAN then aged each by keeping whichever of over 100 local disturbances lowered it, and r²SCAN+rVV10 relaxed it to zero stress. Plain r²SCAN then relaxed its atoms once more. Each site is a random Si atom of a cell. The film only relaxes about the defect, and isn't melted or annealed with it, so an impurity that was there during growth may be bonded otherwise. Our plane-wave PAW DFT code relaxed each charge at fixed volume and spin, first in r²SCAN (500 eV) from distorted starts and from the neighbouring charges' structures, and then in HSE06 (450 eV) from the best of those, at Γ. Spin–orbit coupling and zero-point motion are left out. Charged cells have Kumagai and Oba's correction, and vertical levels that of Gake et al., both in our own code, with the film's dielectric constants from perturbation theory in r²SCAN, at Γ in one to three of its cells.", "known_error": "In our tests, mostly on vacancies, H and main-group guests in oxides and nitrides, a site's thermodynamic level in HSE06 moved by 0.05 eV in VASP at the same structures (root mean square), by 0.2 in a cell four times as large, and by 0.2 with 60% more starts, which moved a mean of six sites by 0.1. Most hardly moved, and a few by 1 eV or more. Those starts moved HSE06's vertical levels by 0.4 eV, and formation energies in both HSE06 and r²SCAN by 0.2, apart from two sites in Si₃N₄. Where we compared them, HSE06's gaps of such cells lay from about 1.5 eV under measured ones (SiO₂ and AlN) to about 1 over (Nb₂O₅), so whether a level near an edge is in a real film's gap isn't settled.", "check_against_measurements": "We found no measured level of an identified defect in an amorphous nitride. In HSE06, eleven vertical levels in amorphous oxides were 0.9 eV from measured absorption, photoemission and detrapping energies (root mean square), which misses our bar of 0.6, though an absorption also has the attraction that these leave out. The error in a change was 1.2 eV, against 2.1 for predicting none. HSE06's thermodynamic levels in two silicate glasses failed against redox potentials in melts: under 80% of pairs were in order, and changes were worse than predicting none. A melt compensates each charge and these cells don't, and the errors follow the defect's charge, by about 1 eV for each unit.", "definitions": "A level is the Fermi level at which two relaxed charges are equal in energy, whatever barrier lies between them. A vertical level keeps the atoms of its first charge, and has no attraction between electron and hole. Each method's edges are its own highest filled and lowest empty levels of the same cell with nothing added. They can be tail states, and they and the film's own traps can lie on the miscoordinated atoms that a fast quench leaves. U is the level at which a charge gains an electron less that at which it loses one. It is given only at sites where every carrier is on or beside the defect, and the spin on the Ta changes in both steps with no bond between anions made or broken, so its mean needn't be the difference of the mean levels. A carrier counts as spread if under about half of it lies in a sphere of 15 atoms' volume. So small a cell can't hold a shallow, hydrogen-like state. A state with no unpaired electron is spin-restricted. Each method has its own state of each charge, which is the lowest that it found, except that one with a spread carrier has to be 0.7 eV lower to count, and one with a carrier trapped elsewhere 0.5 eV. Charges that weren't tried can be lower, as the film itself can trap further carriers. A bond is any contact within 0.45 Å of the covalent radii's sum that no third atom bridges at over 80°. Formation energies have the Fermi level at the method's own valence edge, and exchange atoms with bcc Ta and Si. They leave out what the glass itself gained, where undoing the defect shows a gain. If the Ta held all the change, its formal valence would be the charge plus 4. An atom's spin or share is that in its Voronoi cell.", "charges_tried": ["+1", "0", "−1"], "site": "1 of 6", "place_angstrom": [9.7, 7.76, 7.34], "bonds_of_the_Si_that_was_there_in_r2scan": "N at 1.68, N at 1.71, N at 1.72, N at 1.75 Å", "the_host_cells_atoms_by_number_of_bonds_in_r2scan": {"N": {"2": 2, "3": 59, "4": 3}, "Si": {"4": 47, "5": 1}}, "structure_before_relaxing_made_from_the_r2scan_host": {"lattice_angstrom": [[10.575, -0.064, 0.261], [-0.064, 10.598, 0.263], [0.263, 0.264, 11.013]], "positions_angstrom": {"N1": [5.86, 10.84, 11.1], "N2": [1.04, 10.21, 10.11], "N3": [1.37, 6.85, 0.72], "N4": [6.43, 2.37, 1.78], "N5": [6.8, 9.66, 8.43], "N6": [8.39, 6.2, 10.45], "N7": [9.11, 1.7, 3.11], "N8": [3.41, 5.21, 10.64], "N9": [2.42, 2.71, 6.55], "N10": [6.67, 8.37, 11.04], "N11": [2.14, 8.82, 8.37], "N12": [4.31, 4.57, 7.54], "N13": [10.57, 7.93, 3.21], "N14": [2.46, 6.14, 8.75], "N15": [5.8, 4.85, 0.33], "N16": [7.61, 4.13, 3.67], "N17": [10.26, 10.36, 1.89], "N18": [6.0, 1.8, 7.98], "N19": [4.03, 0.7, 6.29], "N20": [7.78, 2.88, 6.27], "N21": [1.61, 2.52, 3.01], "N22": [7.38, 2.46, 10.07], "N23": [0.66, 5.0, 5.82], "N24": [8.38, 9.47, 3.97], "N25": [6.26, 0.21, 5.34], "N26": [8.85, 6.24, 7.53], "N27": [10.48, 2.3, 5.57], "N28": [8.78, 1.52, 8.12], "N29": [8.35, 6.68, 4.36], "N30": [3.2, 0.76, 8.81], "N31": [2.04, 1.33, 0.42], "N32": [7.31, 10.53, 1.84], "N33": [10.16, 8.44, 5.83], "N34": [1.06, 0.19, 6.83], "N35": [1.49, 5.61, 3.24], "N36": [4.04, 6.52, 1.69], "N37": [0.43, 5.0, 10.42], "N38": [5.37, 7.15, 4.33], "N39": [10.44, 2.09, 10.45], "N40": [3.53, 3.65, 1.97], "N41": [6.86, 6.54, 2.11], "N42": [10.54, 3.8, 8.13], "N43": [7.3, 8.27, 6.18], "N44": [0.49, 6.99, 7.58], "N45": [6.46, 5.39, 5.93], "N46": [9.54, 5.72, 2.01], "N47": [3.12, 4.54, 4.73], "N48": [3.68, 8.89, 10.78], "N49": [2.29, 3.32, 9.22], "N50": [8.63, 10.54, 10.34], "N51": [7.07, 4.43, 8.45], "N52": [9.64, 9.11, 8.41], "N53": [4.94, 8.86, 2.1], "N54": [4.69, 2.59, 10.42], "N55": [8.99, 0.14, 5.95], "N56": [4.15, 0.78, 2.23], "N57": [5.3, 2.98, 5.49], "N58": [2.66, 7.0, 5.89], "N59": [3.76, 9.32, 4.57], "N60": [6.28, 6.78, 8.38], "N61": [2.3, 9.06, 2.24], "N62": [4.75, 8.52, 6.75], "N63": [8.3, 3.71, 0.99], "N64": [0.56, 10.64, 4.13], "Si65": [5.8, 1.62, 9.67], "Si66": [0.72, 9.53, 2.73], "Si67": [7.63, 9.87, 5.49], "Si68": [2.42, 4.09, 3.21], "Si69": [3.72, 9.75, 2.94], "Si70": [4.95, 8.96, 0.35], "Si71": [2.12, 7.3, 7.59], "Si72": [2.7, 9.78, 9.67], "Si73": [0.77, 0.85, 11.01], "Si74": [4.17, 4.9, 0.93], "Si75": [7.39, 2.81, 8.03], "Si76": [10.58, 10.13, 5.98], "Si77": [6.89, 6.89, 5.23], "Si78": [8.92, 1.62, 9.87], "Si79": [9.34, 8.07, 4.35], "Si80": [0.84, 3.38, 6.35], "Si81": [9.26, 5.02, 0.46], "Si82": [5.87, 5.29, 7.54], "Si83": [10.4, 5.42, 7.49], "Si84": [5.35, 7.23, 2.63], "Si85": [7.79, 5.95, 8.82], "Si86": [7.97, 2.89, 2.5], "Si87": [0.63, 3.56, 9.45], "Si88": [6.81, 3.87, 5.22], "Si89": [6.26, 8.34, 7.6], "Si90": [1.91, 5.74, 4.95], "Si91": [5.56, 1.5, 6.33], "Si92": [8.32, 10.19, 8.65], "Si93": [6.71, 3.36, 0.37], "Si94": [8.81, 0.06, 2.5], "Si95": [3.34, 4.7, 8.97], "Si96": [7.46, 9.94, 11.36], "Si97": [8.1, 5.7, 3.0], "Si98": [3.16, 2.06, 9.98], "Si99": [0.45, 6.52, 2.19], "Si100": [6.74, 6.39, 0.4], "Si101": [1.89, 6.0, 10.43], "Si102": [9.05, 1.78, 6.37], "Si103": [2.88, 2.01, 1.82], "Si104": [3.81, 3.69, 6.05], "Si105": [0.2, 1.76, 3.68], "Si106": [4.66, 10.0, 5.84], "Si107": [2.61, 1.06, 7.12], "Si108": [0.65, 9.73, 8.48], "Si109": [2.79, 7.73, 1.17], "Si110": [4.08, 7.78, 5.33], "Si111": [5.81, 0.81, 1.54], "Ta112": [9.7, 7.76, 7.34]}}, "gap_in_hse06_ev": 4.44, "gap_in_r2scan_ev": 3.48, "levels": [{"charges": "+1/0", "above_valence_edge_in_hse06_ev": 2.84, "below_conduction_edge_in_hse06_ev": 1.59, "above_valence_edge_in_r2scan_ev": 2.27}, {"charges": "0/−1", "above_valence_edge_in_hse06_ev": 3.02, "below_conduction_edge_in_hse06_ev": 1.42, "above_valence_edge_in_r2scan_ev": 1.89}], "vertical_levels": [{"from_charge": "+1", "to_charge": "0", "above_valence_edge_in_hse06_ev": 3.43, "below_conduction_edge_in_hse06_ev": 1.0}, {"from_charge": "0", "to_charge": "+1", "above_valence_edge_in_hse06_ev": 2.26, "below_conduction_edge_in_hse06_ev": 2.18}, {"from_charge": "−1", "to_charge": "0", "above_valence_edge_in_hse06_ev": 1.56, "below_conduction_edge_in_hse06_ev": 2.88}], "u_by_charge_in_hse06_ev": {"0": 0.17}, "states_in_hse06": [{"charge": "+1", "unpaired_electrons": 0, "lowest_of_the_charges_tried_at_fermi_levels": "below 2.84 eV", "formation_energy_in_r2scan_ev": -0.06, "correction_included_in_hse06_ev": 0.38, "bonds_of_the_added_Ta": "N at 1.91, N at 1.92, N at 1.93, N at 2.00, N at 2.25 Å", "unpaired_electrons_tried_in_either_method": [0], "starts": {"HSE06": 1, "r²SCAN": 8}, "largest_force_ev_per_angstrom": 0.044, "relaxed_positions_of_atoms_that_moved_over_0.15_angstrom": {"N5": [7.0, 9.51, 8.39], "N14": [2.28, 6.09, 8.69], "N26": [8.8, 5.95, 7.62], "N44": [0.37, 7.04, 7.48], "N51": [6.9, 4.34, 8.48], "N52": [9.74, 9.28, 8.5], "Si85": [7.71, 5.8, 8.89], "Ta112": [9.29, 7.87, 7.29]}}, {"charge": "0", "unpaired_electrons": 1, "carriers": "on or beside the defect", "lowest_of_the_charges_tried_at_fermi_levels": "above 2.84 eV and below 3.02 eV", "formation_energy_in_r2scan_ev": 2.2, "bonds_of_the_added_Ta": "N at 1.93, N at 1.96, N at 2.00, N at 2.05, N at 2.30 Å", "atoms_with_most_spin": [{"atom": "Ta112", "spin": 0.63}], "other_minima": [{"uncorrected_energy_over_this_in_hse06_ev": -0.07, "unpaired_electrons": 1, "carriers": "some trapped elsewhere in the film"}, {"uncorrected_energy_over_this_in_hse06_ev": 0.5, "unpaired_electrons": 1}], "unpaired_electrons_tried_in_either_method": [1], "starts": {"HSE06": 3, "r²SCAN": 7}, "largest_force_ev_per_angstrom": 0.018, "relaxed_positions_of_atoms_that_moved_over_0.15_angstrom": {"N5": [6.99, 9.53, 8.38], "N26": [8.82, 5.88, 7.63], "N51": [6.88, 4.34, 8.49], "N52": [9.74, 9.32, 8.55], "Si85": [7.72, 5.8, 8.86], "Ta112": [9.26, 7.87, 7.36]}}, {"charge": "−1", "unpaired_electrons": 0, "carriers": "on or beside the defect", "lowest_of_the_charges_tried_at_fermi_levels": "above 3.02 eV", "formation_energy_in_r2scan_ev": 4.09, "correction_included_in_hse06_ev": -0.02, "bonds_of_the_added_Ta": "N at 1.94, N at 1.95, N at 1.98, N at 2.01, N at 2.31 Å", "other_minima": [{"uncorrected_energy_over_this_in_hse06_ev": -0.46, "unpaired_electrons": 0, "carriers": "some trapped elsewhere in the film"}, {"uncorrected_energy_over_this_in_hse06_ev": 0.07, "unpaired_electrons": 2, "carriers": "some trapped elsewhere in the film"}, {"uncorrected_energy_over_this_in_hse06_ev": 0.89, "unpaired_electrons": 2, "carriers": "some trapped elsewhere in the film"}, {"uncorrected_energy_over_this_in_hse06_ev": 0.91, "unpaired_electrons": 0}], "unpaired_electrons_tried_in_either_method": [0, 2], "starts": {"HSE06": 5, "r²SCAN": 23}, "largest_force_ev_per_angstrom": 0.012, "relaxed_positions_of_atoms_that_moved_over_0.15_angstrom": {"N5": [6.62, 9.69, 8.52], "N26": [8.83, 5.87, 7.59], "N28": [8.84, 1.89, 8.11], "N33": [10.22, 8.53, 5.73], "N34": [1.19, 0.25, 6.76], "N42": [10.72, 3.78, 8.14], "N50": [8.58, 10.38, 10.36], "N51": [6.93, 4.39, 8.54], "N52": [9.78, 9.38, 8.36], "Si78": [8.9, 1.47, 9.74], "Si92": [8.16, 9.28, 9.03], "Si108": [0.76, 9.86, 8.43], "Ta112": [9.33, 7.79, 7.34]}}]}